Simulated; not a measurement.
{"fragment": "CH3CH2CH3", "formula": "C3H8", "face": "Rh(100)", "about": "Part of a network of reactions for the thermal atomic layer deposition of Rh on itself. The slab was cut from the crystal at rev-vdW-DF2's lattice (a = 3.811 Å), and is 7.6 Å thick, with its lowest 60% of atoms held. In rev-vdW-DF2 its surface energy is 14% above that of the lowest face that was tried, (111). In rev-vdW-DF2's tests of this slab with Cl, CO and an adatom, a finer k-mesh than the energies' moved an energy of adsorption by up to 0.01 eV (0.6%), a wider cell (where the site was the same) by 0.007 eV (0.4%), and more held layers by 0.02 eV (1.1%), where the percentages are of those energies' mean size.", "method": "Plane-wave PAW DFT. rev-vdW-DF2 made the structures and vibrations, from starts that learned potentials proposed, and r²SCAN+rVV10, optB88-vdW and RPBE are single points on those structures. optB88-vdW is close kin to rev-vdW-DF2, so their agreement shows little, and RPBE has no dispersion, so it binds large fragments too weakly. A star marks what is adsorbed. Each fragment is alone in its cell on a clean face, where a film that grows is crowded and rough. Energies are electronic, with no zero-point energy unless they say so. The slab is Rh80, with its lowest 48 atoms held, in a cell of 1.16 nm² by 25 Å, with a dipole correction. Its k-mesh is 2×2 shifted for structures and 3×3 for energies, which are extrapolated from a Gaussian smearing of 0.2 eV. Each energy had a search for lower electronic states. rev-vdW-DF2's also tested for a magnet, and the other methods have spin only where it found one. Free molecules and solids were relaxed in rev-vdW-DF2 too, in cells and meshes of their own, and each method has one cutoff for them and the slab. Atoms count as bonded within 1.22 times the sum of their covalent radii plus 0.1 Å, and hollows of different stacking aren't told apart. Wavenumbers are with the slab held still, so by the reduced mass the stretch of a bond to one of its atoms is too low, by up to about half where that atom is much the lighter.", "search": "The learned potential PET-MAD relaxed 112 starts, which were made by docking it at random sites. It then tried 64 changes to the lowest. Another learned potential relaxed 144 more starts. DFT relaxed 5 of the proposed structures.", "known_errors": ["Against 9 binding energies of H, O and small molecules on Ru, Rh and Ir, derived from measurements, the mean absolute error was 0.33 eV (29% of the mean size) in rev-vdW-DF2, 0.49 (43%) in r²SCAN+rVV10, 0.33 (29%) in optB88-vdW and 0.29 (25%) in RPBE. In rev-vdW-DF2, all of them were too strong. RPBE's error is mostly that of NH₃ and two alkanes, which it binds too weakly or not at all. In rev-vdW-DF2, 7 differences between them of over 0.2 eV (0.61 on average) were 25% off, and 100% had the right sign. So rev-vdW-DF2 missed our pass mark (0.2 eV and 25%, with differences under 50% off and 85% right in sign). Trends between faces are barely tested. No measured case had a halogen, a precursor or a large ligand, or was on Mo or a compound.", "A random 75 early fragments were searched again, about three times as hard and from another seed. In rev-vdW-DF2 that found a state over 0.1 eV lower (3% of a mean formation energy) in 6 of them, by at most 0.8 eV. The larger ones among them had had about 50 to 65 starts on PET-MAD, where later ones have 112."], "adsorption_energy_eV": {"reaction": "CH3CH2CH3(g) → CH3CH2CH3*", "rev-vdW-DF2": -0.44, "r²SCAN+rVV10": -0.59, "optB88-vdW": -0.51, "RPBE": 0.28, "range": "0.87 eV, 191% of their mean size (0.15 eV without RPBE)", "signs": "differ, but only by RPBE's"}, "formation_energy_eV": {"reaction": "3 CH4(g) → CH3CH2CH3* + 2 H2(g)", "rev-vdW-DF2": 0.9, "r²SCAN+rVV10": 0.92, "optB88-vdW": 0.83, "RPBE": 1.88, "range": "1.05 eV, 93% of their mean size (0.09 eV without RPBE)", "signs": "agree"}, "desorption": {"about": "Whole, by detailed balance with an ideal gas, assuming that every collision sticks with no barrier, on 15 sites a nm². It may react sooner. The adsorbate's atoms vibrate harmonically on a rigid slab, with imaginary modes and those under 50 cm⁻¹ raised to that, which understates the entropy of what is loosely bound.", "°C": [200, 300, 400], "rev-vdW-DF2_zero_point_change_on_adsorbing_eV": -0.04, "free_energy_of_adsorption_at_10_Pa_eV": {"rev-vdW-DF2": [0.62, 0.83, 1.05], "r²SCAN+rVV10": [0.46, 0.68, 0.89], "optB88-vdW": [0.54, 0.76, 0.97]}, "log10_rate_constant_per_s": {"rev-vdW-DF2": [10.7, 11.4, 11.8], "r²SCAN+rVV10": [9.0, 10.0, 10.7], "optB88-vdW": [9.9, 10.7, 11.3], "range": [1.7, 1.4, 1.1]}, "unbound_at_this_structure_or_too_weakly_bound_for_a_rate_in": ["RPBE"]}, "in_rev-vdW-DF2": {"bonded": "no bond to the slab", "bonds_to_the_slab_Å": "none, and the nearest contact is 2.19 Å", "own_bonds_Å": {"C1–C5": 1.52, "C5–C8": 1.52}, "bader_charge_e": 0.0, "bader_charges_e": {"C1": 0.01, "C5": 0.05, "C8": 0.01}, "work_function_eV": {"clean": 5.37, "with_it": 4.93}, "largest_move_of_a_slab_atom_Å": 0.02, "wavenumbers_cm-1": "28 44 54 86 93 132 231 283 363 692 857 860 898 1042 1129 1136 1219 1302 1335 1349 1379 1403 1421 1422 1437 2618 2779 2789 2939 2956 2962 3005 3005", "structure_Å": "C1 0.00 0.00 3.21; H2 0.54 -0.48 2.36; H3 0.19 1.08 3.16; H4 0.46 -0.39 4.13; C5 -1.49 -0.32 3.15; H6 -2.02 0.21 3.95; H7 -1.92 0.10 2.20; C8 -1.79 -1.81 3.22; H9 -1.31 -2.35 2.37; H10 -2.87 -2.02 3.18; H11 -1.39 -2.27 4.14"}, "run_times": ["a search for a fragment's poses with the learned potential PET-MAD (91 atoms): 551 s on 16 vCPUs (Intel Xeon).", "relaxations with a learned potential, and not DFT (91 atoms): 17 s on one shared H100.", "rev-vdW-DF2 relaxation of a slab, 6 runs (80 to 91 atoms): 67 to 601 s each on 16 vCPUs (AMD EPYC, Intel Xeon).", "rev-vdW-DF2 single point on a slab, with a search for lower electronic states, 3 runs (80 to 91 atoms): 36 to 509 s each on 16 vCPUs (AMD EPYC).", "r²SCAN+rVV10 single point on a slab, with a search for lower electronic states, 2 runs (80 to 91 atoms): 157 to 191 s each on 16 vCPUs (AMD EPYC).", "optB88-vdW single point on a slab, with a search for lower electronic states, 2 runs (80 to 91 atoms): 109 to 129 s each on 16 vCPUs (Intel Xeon).", "RPBE single point on a slab, with a search for lower electronic states, 2 runs (80 to 91 atoms): 77 to 153 s each on 16 vCPUs (AMD EPYC, Intel Xeon).", "rev-vdW-DF2 force constants of an adsorbate by finite differences in the DFT code, 2 runs (91 atoms): 700 to 1,186 s each on 16 vCPUs (AMD EPYC, Intel Xeon)."]}